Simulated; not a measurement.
{"material": "amorphous Hf₉₅La₅ oxide", "nominal_atomic_percent": {"Hf": 31.93, "La": 1.68, "O": 66.39}, "how_its_cells_were_made": "The learned potential PET-MAD-S 1.6 cooled 6 melts of about 101 atoms (starting temperature 4300 to 4500 K) at 95 to 99 K/ps, with its pressure corrected to DFT's, to 45% of their starting temperature, and then to 300 K in a few ps. VASP, in r²SCAN+rVV10 without spin, then relaxed each glass's atoms and volume at 0 K. Springs kept the hot anions from pairing. So fast a quench leaves more disorder than a real glass has, and the composition may really crystallise or unmix.", "cell": "Number 1 of 6. One cell's values scatter about the glass's.", "atoms_in_the_cell": {"Hf": 32, "La": 2, "O": 67}, "structure": {"method": "A learned potential's quench, last relaxed in r²SCAN+rVV10 by our DFT code.", "cubic_cell_side_angstrom": 10.856, "positions_angstrom": {"Hf": [[6.61, 0.53, 9.46], [0.93, 6.44, 2.93], [2.97, 10.59, 6.57], [3.15, 0.81, 3.38], [9.32, 5.03, 1.02], [7.62, 5.88, 6.16], [5.03, 3.29, 0.81], [1.4, 3.67, 0.09], [10.1, 10.13, 8.14], [2.69, 3.34, 8.08], [7.12, 3.74, 3.17], [1.33, 8.08, 9.11], [1.08, 0.49, 0.09], [7.84, 7.25, 2.95], [3.33, 4.32, 3.38], [2.75, 8.81, 1.69], [6.79, 3.47, 8.54], [8.83, 9.4, 0.39], [5.37, 9.32, 4.39], [0.29, 1.27, 5.74], [0.43, 4.82, 5.92], [6.9, 8.62, 7.68], [5.96, 0.41, 1.71], [5.15, 2.6, 6.11], [10.76, 10.1, 3.02], [9.48, 5.7, 8.82], [10.16, 8.06, 5.75], [4.31, 9.08, 9.67], [6.93, 6.54, 10.56], [3.47, 6.12, 0.01], [0.1, 3.03, 3.05], [9.88, 2.48, 8.6]], "La": [[3.8, 6.52, 5.94], [7.86, 0.52, 5.31]], "O": [[6.64, 2.36, 1.65], [2.2, 2.56, 3.51], [10.36, 3.99, 10.07], [10.32, 10.62, 1.09], [10.52, 0.8, 9.53], [0.68, 2.94, 7.28], [3.19, 7.2, 9.24], [4.48, 0.73, 4.95], [5.23, 4.26, 2.64], [9.76, 6.03, 6.66], [7.44, 5.56, 1.65], [5.98, 7.68, 3.59], [9.13, 8.97, 2.51], [9.78, 6.38, 2.54], [1.14, 4.64, 3.97], [3.05, 6.27, 3.54], [2.02, 2.08, 9.79], [10.56, 9.08, 9.87], [8.84, 4.0, 7.76], [6.47, 1.65, 7.4], [0.44, 8.55, 7.39], [8.08, 9.87, 9.2], [6.53, 9.72, 5.96], [0.75, 2.13, 1.24], [6.69, 2.47, 4.62], [4.27, 7.91, 0.67], [3.1, 4.23, 1.21], [7.55, 5.36, 4.24], [5.29, 5.23, 10.77], [1.84, 0.2, 4.86], [9.52, 1.05, 7.01], [8.81, 9.05, 7.03], [6.03, 7.12, 6.47], [1.04, 0.15, 7.24], [0.7, 6.78, 5.03], [8.09, 1.99, 9.29], [4.18, 4.12, 5.14], [9.06, 3.51, 2.42], [6.58, 4.27, 6.63], [3.37, 1.71, 6.99], [4.21, 1.65, 1.81], [1.9, 6.94, 1.09], [7.86, 6.76, 8.26], [5.12, 10.59, 10.79], [0.46, 4.69, 1.6], [5.52, 10.07, 8.3], [2.28, 9.54, 10.7], [5.86, 7.8, 9.35], [4.65, 3.68, 7.93], [7.33, 8.09, 0.97], [2.56, 4.66, 9.63], [4.22, 9.92, 2.69], [10.24, 9.96, 5.03], [2.9, 9.44, 8.21], [5.65, 2.37, 9.98], [7.56, 0.1, 0.54], [10.39, 3.17, 5.08], [8.45, 7.54, 4.91], [7.76, 4.7, 9.99], [1.16, 8.48, 3.01], [3.71, 8.91, 5.53], [0.48, 6.34, 8.97], [1.82, 10.72, 2.08], [9.12, 6.68, 10.64], [2.2, 4.95, 6.82], [6.73, 10.56, 3.38], [10.41, 1.16, 3.69]]}}, "density": {"method": "The volume that VASP's r²SCAN+rVV10 gave after the learned potential's quench.", "known_error": "It was 4% from the measured density (root mean square) in 45 oxide glasses and dense films.", "g_per_cm3": 9.17}, "thermal_conductivity": {"method": "Calculated by the harmonic theory of Allen and Feldman, in r²SCAN+rVV10 without spin, by our plane-wave PAW DFT code. That relaxed the cell's atoms again at its volume, to 0.003 eV/Å, and found its force constants by perturbation theory, at 500 eV and Γ. They were interpolated to 4×4×4 wavevectors, with the long-ranged forces of the Born charges. A mode's diffusivity sums its couplings to the others by the heat flux, and we gave that sum's delta function a Gaussian's standard deviation of 1.1 meV, which is four spacings of the lower half of the modes. The modes have Bose–Einstein statistics, and the structure is frozen at every temperature. Anharmonicity, the long free paths of sound waves, any electrons' heat and a film's interfaces are left out.", "known_error": "It usually reads low, and it failed its check on films. For about 55 bulk oxide glasses at room temperature, it gave a median 0.8 of the measured value, and 0.65 to 1.1 for eight in ten. About a quarter of those were measured as diffusivities, which we multiplied by our own heat capacities. For 19 oxide and nitride films the median was 0.8 too, but that range was 0.5 to 1.6, and it predicted the changes between one laboratory's films no better than assuming none. In–Zn and In–Ga–Zn oxides read 0.45 to 0.75, and no oxide of Hf or Zr could be checked. Other temperatures are nearly unchecked, and the cold values can be much lower still, as Si₃N₄'s was at 100 K.", "cautions": ["Some of these results are doubtful; see the notes after them."], "at_300_k_w_per_m_k": 0.848, "along_x_y_and_z_at_300_k_w_per_m_k": [0.854, 0.854, 0.836], "by_temperature_w_per_m_k": {"100 K": 0.424, "150 K": 0.58, "200 K": 0.699, "250 K": 0.786, "300 K": 0.848, "400 K": 0.926, "500 K": 0.969, "600 K": 0.995}, "notes_on_the_results": {"cautions": ["In this cell, some interpolated modes away from Γ are imaginary, and are left out."]}}, "dielectric_response": {"method": "Perturbation theory in r²SCAN+rVV10 by our DFT code, on a shifted 2×2×2 mesh, with the ions' part from the harmonic modes at Γ. One soft mode can dominate that part in a cell.", "known_error": "These weren't themselves checked against measurements. In 356 oxide cells both constants were a median 2% above those of a method in VASP, whose static constant erred by about 25% against measured oxides. That one was 1.6 to 1.8 times too high for five of nine films with much La or Zr, and only 0.4 to 0.6 of the four highest measured constants, those of Nb₂O₅, SrTa₂O₆, LaLuO₃ and a bismuth borate.", "electronic_dielectric_constant": 4.33, "static_dielectric_constant": 25.4, "mean_born_charges_e": {"Hf": 4.96, "La": 4.37, "O": -2.5}}, "run_times": ["r²SCAN+rVV10 relaxation, perturbation theory with a field and Allen–Feldman sums in our DFT code (101 atoms): 930 s on 16 vCPUs (AMD EPYC)."]}